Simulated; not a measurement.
{"formula": "Co2Ni7", "space_group": "P-31m", "property": "optical response and colour of a metal", "method": {"name": "r²SCAN", "program": "dft", "known_error": "In our tests on 21 metals, its reflectance near 633 nm missed the measured one by 4 percentage points in the median, but by 19 to 28 in copper, TiN and AuAl₂, and in an earlier test by 38 in VN."}, "notes": ["The spectrum is that of independent particles, without local fields or spin–orbit coupling. The free electrons' damping isn't calculated, but taken as 0.1 eV. The transitions between bands are smeared by 0.1 eV, and their lifetimes, which would smooth peaks and dips, are left out.", "A reflectance is a flat surface's at normal incidence, and the colour is that of its mirror reflection in daylight. They and ε are means over polarisations. The film is free-standing and has that mean ε, and the sunlight is AM1.5G. The sphere is far smaller than the wavelength, and a value for a range is a mean over photon energy.", "These are the figures of the magnetic order that is given, and can change much with that order. The plasma energy and colour can be far off if the moments are false.", "The lowest plasmon is taken as the first energy at which ε₁ rises through zero with an ε₂ under 2, or under 5 if that zero is sharp. The strongest peak of energy loss can lie far higher. Over 8 eV ε₁ often grazes zero, so the plasmon can be many eV wide, and another zero could have counted. Its energy hasn't been tested against measurement.", "The remaining notes are on the crystal's structure and ground state.", "r²SCAN puts the magnetic metals Cr, Fe and Co too low in energy beside many of their compounds, so one that has been made can seem unstable, most of all where that element is among its competing phases.", "r²SCAN can give a metal moments that are too large, or that the real one lacks, and can choose the wrong order."], "structure": {"cell": {"a": 4.256, "c": 6.049}, "sites": [["Co", "2c", "1/3", "2/3", 0], ["Ni", "1a", 0, 0, 0], ["Ni", "6k", 0.3355, 0, 0.3322]], "relaxed_in": "r²SCAN", "starting_structure": "a calculated one from the Alexandria database"}, "values": {"unscreened_plasma_energy_of_free_electrons_eV": 6.44, "least_unscreened_plasma_energy_over_polarisations_eV": 6.1, "polarisation_of_plasmon_and_onset": "none, as they are those of the mean ε", "lowest_plasmon_eV": 11.47, "interband_onset_eV": null, "reflectance_percent": {"450 nm": 68, "550 nm": 65, "633 nm": 67, "650 nm": 67}, "permittivity_at_633_nm": {"ε1": -11, "ε2": 23}, "interband_ε2": {"0.5 eV": 88, "0.75 eV": 47, "1 eV": 32, "1.25 eV": 27, "1.5 eV": 26, "2 eV": 22, "3 eV": 12, "5 eV": 3.8}, "plasmonic_quality_−ε1/ε2_at_633_nm": 0.49, "colour_CIELAB": {"L*": 85, "a*": 1, "b*": -1, "C*": 2}, "sunlight_absorbed_by_an_opaque_piece_percent": 27, "daylight_through_a_10_nm_film_percent": 18, "width_of_hyperbolic_range_eV": 0.0, "absorption_of_a_small_sphere_in_water_um2_per_um3": {"400 to 700 nm": 12, "700 to 1350 nm": 3.6}, "mean_interband_ε2_from_800_to_2500_nm": 39}, "ground_state": {"method": "r²SCAN", "program": "dft", "energy_above_hull_meV_per_atom": 13, "magnetic_order": "ferromagnetic"}, "notes_on_the_results": {"notes": ["The DFT code found the electrons' ground state again for the spectrum, with its own PAW datasets, at the structure that an earlier build had relaxed. The spectrum's ε₁ includes, at each photon energy, the part from the empty bands above those that are summed, and from the atoms' cores where their datasets allow that.", "The free electrons' plasma energy is 6.44 eV (6.6 across c and 6.1 along c). The mean ε₁ first rises through zero at 6.14 eV, but with an ε₂ of 5.0 that is too damped to count as a plasmon. The lowest zero that is sharp, or has little loss, is the plasmon at 11.47 eV.", "Up to 8 eV, the mean ε₂ of the transitions between bands has a local peak of 7.0 at 6.5 eV. It is already over 1 at 0.3 eV, the lowest energy that is looked at, so no onset is given. A clear window, in which it stays under 1 just above the plasmon, is looked for only where the plasmon lies under 5 eV.", "Between 0.5 and 5 eV, a small sphere of it in water absorbs with its most prominent peak at 4.88 eV, where its cross-section for each volume is 123 μm² per μm³ and ε is −2.5 + 4.0i. The sphere's plasmon needs ε₁ near −3.5 and a small ε₂.", "From 6.10 eV to 6.16 eV, ε₁ is negative for one polarisation and positive for another. But to count as hyperbolic it has to be larger in size than ε₂ in both, and no such range is 0.05 eV wide. Within that stretch it comes nearest at 6.13 eV, where ε is −0.12 + 5.0i across c and 0.12 + 4.9i along c.", "ε₁ only grazes zero at the plasmon of 11.47 eV, so a small change in ε₁ would remove that crossing. From 11.21 eV, where it turns negative, up to the plasmon, it stays within 0.02 of zero."]}, "run_times": {"this_property": ["r²SCAN single point with independent-particle optics (9 atoms, 1,152 k-points, 78 empty bands, k·p interpolation between the k-points, spin-polarised): 5.5 min on 16 vCPUs (Intel Xeon)."]}}